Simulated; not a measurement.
{"series": "Core levels after adsorption of compounds of S on amorphous HfO₂ with 6.7 OH per nm²", "what_changes": "the ligands", "about": "These values are gathered from the members' own records, and the series may have further members that aren't given here. A pair of members is compared in the methods that have both. The methods disagree on it if two put it in opposite orders, each by more than any stated margin, and it's otherwise too close to tell if one is within that margin. Signs are counted likewise. A percentage is null where the mean size is within the margin. Agreement between methods doesn't show that they're right.", "quantities": [{"quantity": "shift of the named atom's line from the free molecule's, in eV", "methods_and_checks": ["Plane-wave PAW DFT in VASP 6.6.1, as the difference of total energies with and without a core hole, corrected on a surface for the hole's periodic images. Each functional takes the same structure, which r²SCAN+rVV10 in our DFT code relaxed, mostly from a learned potential's proposal. Each element's binding energies are tied to one measured line, so the functionals' agreement on their size shows little, and it's their changes between members that test them. The runs have a frozen core, and on our test molecules r²SCAN's 2p shifts of Al, Si, P and S were on average 6 to 7% larger than all-electron PySCF's, by up to 0.6 eV, and some metals' were off by as large a share or more. A small shift whose initial- and final-state parts nearly cancel can be off by a larger one. A member with unlike atoms of an element gives the sort that its note names. Unless the quantity names an element, that atom can be of another element from one member to the next, as the one that binds comes first. Outside metals each face has its own zero, its vacuum level, so a change of binding energy between faces includes that of their potentials, and spectra wouldn't show it as it stands. Members can differ in their site and coverage, and their own records have the known errors."], "members": [{"member": "SOCl2", "note": "1s of O in SOCl2, bonded to S, and to Hf of the surface; counted from free SOCl2's O bonded to S; its sort is unchecked against measurements", "r²SCAN": -1.63, "HSE06": -1.51, "PBEsol": -1.77}, {"member": "SF4", "note": "1s of F in SF4, bonded to S, and to Hf of the surface; counted from free SF4's F bonded to S (the one at 692.80 eV in r²SCAN, 1.66 Å from its heavy neighbour); its sort is unchecked against measurements", "r²SCAN": -2.7, "HSE06": -2.7, "PBEsol": -2.81}], "agreement": {"margin": 0.1, "all methods": {"on_each_member's_sign": {"agree": 2, "disagree": 0}, "on_each_pair's_order": {"agree": 1, "disagree": 0}}, "HSE06 against r²SCAN": {"on_each_member's_sign": {"agree": 2, "disagree": 0}, "on_each_pair's_order": {"agree": 1, "disagree": 0}, "mean_difference": 0.06, "mean_absolute_difference_as_percent_of_the_mean_size": 2.8, "mean_absolute_difference_in_changes_between_members_as_percent_of_their_mean_size": 11.2}, "PBEsol against r²SCAN": {"on_each_member's_sign": {"agree": 2, "disagree": 0}, "on_each_pair's_order": {"agree": 1, "disagree": 0}, "mean_difference": -0.125, "mean_absolute_difference_as_percent_of_the_mean_size": 5.8, "mean_absolute_difference_in_changes_between_members_as_percent_of_their_mean_size": 2.8}}}, {"quantity": "S 2p3/2 binding energy from the clean face's vacuum level, in eV", "methods_and_checks": ["Plane-wave PAW DFT in VASP 6.6.1, as the difference of total energies with and without a core hole, corrected on a surface for the hole's periodic images. Each functional takes the same structure, which r²SCAN+rVV10 in our DFT code relaxed, mostly from a learned potential's proposal. Each element's binding energies are tied to one measured line, so the functionals' agreement on their size shows little, and it's their changes between members that test them. The runs have a frozen core, and on our test molecules r²SCAN's 2p shifts of Al, Si, P and S were on average 6 to 7% larger than all-electron PySCF's, by up to 0.6 eV, and some metals' were off by as large a share or more. A small shift whose initial- and final-state parts nearly cancel can be off by a larger one. A member with unlike atoms of an element gives the sort that its note names. Unless the quantity names an element, that atom can be of another element from one member to the next, as the one that binds comes first. Outside metals each face has its own zero, its vacuum level, so a change of binding energy between faces includes that of their potentials, and spectra wouldn't show it as it stands. Members can differ in their site and coverage, and their own records have the known errors."], "members": [{"member": "SOCl2", "note": "2p3/2 of S in SOCl2, bonded to O and 2 Cl; its own record has a doubt; its sort is unchecked against measurements. Its energy was slow to settle, probably as electrons drifted into a level that the hole pulls down, so every functional's value may include some or all of that transfer. Its values, but for PBEsol's, are from a second start, which stops sooner, with less transfer of electrons, and where a transfer is real the first may be the better.", "HSE06": 172.82, "PBEsol": 172.0}, {"member": "SF4", "note": "2p3/2 of S in SF4, bonded to 4 F; its own record has a doubt; its sort is unchecked against measurements. Its energy was slow to settle, probably as electrons drifted into a level that the hole pulls down, so every functional's value may include some or all of that transfer. Its values, but for PBEsol's, are from a second start, which stops sooner, with less transfer of electrons, and where a transfer is real the first may be the better.", "r²SCAN": 174.97, "HSE06": 175.62, "PBEsol": 174.46}]}, {"quantity": "shift from the substrate's own line, of a surface atom that the species has changed, in eV", "methods_and_checks": ["Plane-wave PAW DFT in VASP 6.6.1, as the difference of total energies with and without a core hole, corrected on a surface for the hole's periodic images. Each functional takes the same structure, which r²SCAN+rVV10 in our DFT code relaxed, mostly from a learned potential's proposal. Each element's binding energies are tied to one measured line, so the functionals' agreement on their size shows little, and it's their changes between members that test them. The runs have a frozen core, and on our test molecules r²SCAN's 2p shifts of Al, Si, P and S were on average 6 to 7% larger than all-electron PySCF's, by up to 0.6 eV, and some metals' were off by as large a share or more. A small shift whose initial- and final-state parts nearly cancel can be off by a larger one. A member with unlike atoms of an element gives the sort that its note names. Unless the quantity names an element, that atom can be of another element from one member to the next, as the one that binds comes first. Outside metals each face has its own zero, its vacuum level, so a change of binding energy between faces includes that of their potentials, and spectra wouldn't show it as it stands. Members can differ in their site and coverage, and their own records have the known errors."], "members": [{"member": "SOCl2", "note": "4f7/2 of surface Hf bonded to 6 O, and to O of the species; its sort is unchecked against measurements", "r²SCAN": 0.41, "HSE06": 0.43, "PBEsol": 0.38}, {"member": "SF4", "note": "4f7/2 of surface Hf bonded to 6 O, and to F of the species; its sort is unchecked against measurements", "r²SCAN": 0.35, "HSE06": 0.37, "PBEsol": 0.33}], "agreement": {"margin": 0.1, "all methods": {"on_each_member's_sign": {"agree": 2, "disagree": 0}, "on_each_pair's_order": {"agree": 0, "disagree": 0, "too_close_to_tell": 1}}, "HSE06 against r²SCAN": {"on_each_member's_sign": {"agree": 2, "disagree": 0}, "on_each_pair's_order": {"agree": 0, "disagree": 0, "too_close_to_tell": 1}, "mean_difference": 0.02, "mean_absolute_difference_as_percent_of_the_mean_size": 5.3, "mean_absolute_difference_in_changes_between_members_as_percent_of_their_mean_size": null}, "PBEsol against r²SCAN": {"on_each_member's_sign": {"agree": 2, "disagree": 0}, "on_each_pair's_order": {"agree": 0, "disagree": 0, "too_close_to_tell": 1}, "mean_difference": -0.025, "mean_absolute_difference_as_percent_of_the_mean_size": 6.6, "mean_absolute_difference_in_changes_between_members_as_percent_of_their_mean_size": null}}}]}